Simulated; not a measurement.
{"formula": "Sr3CuFe2O8", "space_group": "Pmmm", "property": "surface energy and work function", "of": {"face": "(0 0 1)", "termination": "half a plane of CuO, with O at 1.88 Å beneath it as cut"}, "method": {"name": "r²SCAN on a slab", "program": "dft", "known_error": "In our r²SCAN tests on four faces of Fe and Ni, work functions were 0.25 to 1.0 eV too low, and Fe's mean surface energy matched measurement; other magnets' are untested."}, "notes": ["The slab was started in the crystal's magnetic order, and no other was tried at the face.", "The surface stress is rough: in our test on one face of a metal, it went from 0.8 to 1.9 N/m with the mesh and the thickness.", "The moments are sizes, for each element's outermost atoms, however deep those lie. Each is within a sphere whose radius is about 0.4 of its atom's shortest bond, so a change in that bond at the face changes the value by that alone.", "The cut leaves half of one plane on each side, and a face that ends in a whole plane can have very different values.", "The cut breaks 13.8 Sr–O (2.74 Å) and 6.9 Cu–O (1.87 Å) bonds per nm², for the two new faces together.", "The slab's atoms weren't shaken in DFT, so any distortion that orders the orbitals at the face may have been missed. In our tests with a U on six faces whose ions have a choice of orbitals, shaking lowered two surface energies, by 12 and 23%.", "The slab is bare and stoichiometric. A learned potential (PET-OMat) chose its cut and starting positions, from which r²SCAN relaxed it. A reconstruction may have been missed, and no other thickness was tried.", "The remaining notes are on the crystal's structure and ground state.", "r²SCAN binds monovalent Cu in oxides too weakly against divalent Cu and the metal, by about 0.1 eV for each Cu atom in our test against measurement. So it makes Cu₂O unstable against CuO and Cu, though the real one is stable.", "Without a U, r²SCAN can turn an insulating oxide or halide with moments into a metal.", "r²SCAN can give a metal moments that are too large, or that the real one lacks, and can choose the wrong order."], "caution": "Some of these results are doubtful; see the notes after them.", "values": {"surface_energy_J_per_m2": 0.93, "work_function_eV": 5.13, "tensile_surface_stress_averaged_over_directions_N_per_m": 2.2, "outer_atoms_move_out_from_slab_middle_A": {"Cu": -0.04, "O": 0.05}, "moment_within_spheres_of_topmost_atoms_μB": {"Fe": 3.05}, "their_moment_within_spheres_in_the_crystal_μB": {"Fe": 3.19}}, "structure": {"cell": {"a": 3.755, "b": 3.868, "c": 11.53}, "sites": [["Sr", "1a", 0, 0, 0], ["Sr", "2q", 0, 0, 0.3271], ["Cu", "1h", 0.5, 0.5, 0.5], ["Fe", "2t", 0.5, 0.5, 0.168], ["O", "1d", 0.5, 0, 0.5], ["O", "1f", 0.5, 0.5, 0], ["O", "2r", 0, 0.5, 0.1689], ["O", "2s", 0.5, 0, 0.1663], ["O", "2t", 0.5, 0.5, 0.3374]], "relaxed_in": "r²SCAN", "starting_structure": "a calculated one, made by putting other elements into a structure from the Materials Project or the Crystallography Open Database and relaxing it with the learned potential PET-OMat", "slab": {"atoms": 56, "thickness_A": 23.1, "surface_cell": {"a": 3.87, "b": 7.51, "gamma": 90.0}}}, "ground_state": {"method": "r²SCAN", "program": "dft", "energy_above_hull_meV_per_atom": 14, "magnetic_order": "antiferromagnetic"}, "notes_on_the_results": {"notes": ["In r²SCAN+U (U = 2.5 eV on Fe) the crystal is a metal. Here it's relaxed and cut without the U, which our slabs keep only for closed shells, or for magnets with a clear gap. The slab's d or f electrons may still have settled in other orbitals than the crystal's, which isn't checked directly.", "Another cut of this face gives 1.13 J/m², as the mean of its two sides.", "The remaining notes are on the crystal's structure and ground state.", "The crystal's relaxation began in space group Pmm2 with 14 atoms in the primitive cell, and ended within 0.03 Å of the higher symmetry of space group Pmmm."]}, "run_times": {"this_property": ["The learned potential PET-OMat, first guess at the structure, which DFT may not use (28 atoms): 9 s on 4 vCPUs (AMD EPYC).", "The learned potential PET-OMat, screening and relaxations of candidate slabs, 4 runs: from 51 s (at most 96 atoms, 1 face) to 4.8 min (at most 151 atoms, 7 faces) on 16 vCPUs (Intel Xeon), summing to 8.8 min.", "r²SCAN relaxation in a fixed cell, 4 runs (spin-polarised, cell with vacuum): from 83 s (28 atoms, 100 k-points, 6 steps) to 7.3 min (84 atoms, 20 k-points, 8 steps) on 16 vCPUs (AMD EPYC), summing to 18 min.", "r²SCAN single point, 8 runs (spin-polarised): from 90 s (28 atoms, 630 k-points) to 5.4 min (84 atoms, 45 k-points, cell with vacuum) on 16 vCPUs, summing to 24 min.", "Together these used 13 vCPU-hours.", "These runs were for 4 cuts of its faces together."]}}